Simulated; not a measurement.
{"material": "Pm-3n V₃Sn(110) on Im-3m Fe(110)", "family": "joints between two conductors", "design": {"substrate": "Fe", "film": "V3Sn", "fit": 1}, "method": "One abrupt interface between two stoichiometric slabs in vacuum, at 0 K, with the film strained to the substrate. Indices are on the axes of each space group's standard setting. Each crystal was relaxed beforehand in r²SCAN+rVV10 in VASP. The learned potential PET-MAD ranked its faces and endings, and with D3 chose the arrangement, and but for magnetic metals and some other magnets set the film's thinning and inner displacements and each slab's far face, which DFT holds as they are. r²SCAN+rVV10 in our DFT code (PAW, 480 eV, dipole correction) relaxed up to 6 Å on each side of the interface, and the same atoms of each slab alone, for up to three pairs of endings. The values are those of the pair with the highest work of separation less the cost of its two cuts, which is the potential's less what the bare slabs gain in DFT.", "check_against_measurements": {"summary": "The works were compared with published values for 30 pairs. The 6 pairs of solid elements, whose values rest on estimated surface energies, were 0.27 J/m² off (root mean square), but the 24 of a metal on a carbide, nitride or boride, mostly measured as liquid drops and then raised by 28% (the median by which the solid metals' calculated surface energies exceed their liquids' measured surface tensions), were 1.3 J/m² too high on average, and their differences hardly beat predicting none (1.15 against 1.26 J/m²). The work functions of 41 faces, nearly all of elements, were 0.31 eV off, and 0.11 eV too low on average. Works between other compounds, and the distance, are unchecked. About a fifth of the library was added after this comparison: most of its magnets, ordered alloys and semimetals, every crystal of over 24 atoms, and those with Pr, Nd or a noble gas.", "properties": {"work of separation": {"bar": "missed, with an error in a change of 1.18 J/m², against a bar of 0.45 and 1.44 for predicting no change", "least_change_taken_as_resolved": "1.45 J/m²"}, "contact potential": {"bar": "missed, with an error in a change of 0.41 eV, against a bar of 0.30 and 0.82 for predicting no change", "least_change_taken_as_resolved": "0.45 eV"}}}, "warnings": ["Nothing tests how far the two crystals would react in time, or whether this interface could be grown. Other faces, endings or oxygen contents can give very different values."], "substrate": {"formula": "Fe", "space_group": "Im-3m", "lattice_lengths_A": [2.855, 2.855, 2.855], "face": "(110)", "cells_in_the_ending": 1, "outer_planes_before_relaxing": "Fe, Fe at 2.0 Å", "bare_work_function_eV": 5.02}, "film": {"formula": "V3Sn", "space_group": "Pm-3n", "lattice_lengths_A": [4.928, 4.928, 4.928], "face": "(110)", "cells_in_the_ending": 1, "outer_planes_before_relaxing": "V₂, V₂ at 0.9 Å, V₂ at 1.7 Å, Sn₂ at 2.6 Å", "on_the_relaxed_bare_face": "each element's outermost atom lies at a depth of 0.0 Å for V and 2.6 Å for Sn", "note": "The lattice lengths are the unstrained crystal's, and the bare levels the strained film's.", "bare_work_function_eV": 3.82}, "fit": "1 cell of V₃Sn(110) on 6 of Fe(110), with [001] along [1-1-1], in 34.6 Å² and 68 atoms; the film is strained by +0.4% and +0.4% in the plane and −0.2% along its normal", "values": {"work_of_separation_J_per_m2": 5.58, "shortest_distance_across_A": 2.26, "contact_potential_eV": -1.19}, "standard_errors": {}, "definitions": {"work_of_separation_J_per_m2": "The energy to part the interface into two relaxed slabs, with the film still strained.", "shortest_distance_across_A": "The shortest distance between an atom of the substrate and one of the film.", "contact_potential_eV": "The film's work function less the substrate's, on the bare faces that join."}, "search": ["the learned potential PET-MAD, with D3's dispersion, relaxed 30 placings of 3 pairs of endings, and has a work of separation of 6.46 J/m² for this one", "V₃Sn ends, before relaxing and in one cell of its face, in V₂, V₂ at 0.9 Å, V₂ at 1.7 Å, Sn₂ at 2.6 Å", "the potential has no spin, and was given Cr in place of Fe", "in the search, ferromagnetic Fe kept its bulk's structure throughout"], "other_endings": ["1 more pair of endings gave no result in DFT"], "bonding": "shortest distance across 2.26 Å (V–Fe, the film's atom first); contacts within 1.17 times their covalent radii and 0.7 Å of both atoms' shortest: V–Fe 46.3 per nm² at 2.26–3.14 Å", "structure": {"cell_A": [[-4.945, 0.0, 0.0], [0.0, -6.993, 0.0], [0.0, 0.0, 38.4]], "symbols": "Fe Fe Fe Fe Fe Fe Fe Fe Fe Fe Fe Fe Fe Fe Fe Fe Fe Fe Fe Fe Fe Fe Fe Fe Fe Fe Fe Fe Fe Fe Fe Fe Fe Fe Fe Fe Sn Sn V V V V V V Sn Sn V V V V V V Sn Sn V V V V V V Sn Sn V V V V V V", "substrate_atoms": 36, "positions_from_the_learned_potential_A": [[-2.47, -3.5, 6.94], [-3.3, -4.66, 8.96], [-2.47, -3.5, 10.98], [-3.3, -4.66, 12.99], [-2.47, -3.5, 15.01], [-3.3, -4.66, 17.03], [-3.3, -1.17, 6.94], [-4.12, -2.33, 8.96], [-3.3, -1.17, 10.98], [-4.12, -2.33, 12.99], [-3.3, -1.17, 15.01], [-4.12, -2.33, 17.03], [-0.0, -3.5, 6.94], [-0.82, -4.66, 8.96], [0.0, -3.5, 10.98], [-0.82, -4.66, 12.99], [0.0, -3.5, 15.01], [-0.82, -4.66, 17.03], [-0.82, -1.17, 6.94], [-1.65, -2.33, 8.96], [-0.82, -1.17, 10.98], [-1.65, -2.33, 12.99], [-0.82, -1.17, 15.01], [-1.65, -2.33, 17.03], [-1.65, -5.83, 6.94], [-2.47, 0.0, 8.96], [-1.65, -5.83, 10.98], [-2.47, 0.0, 12.99], [-1.65, -5.83, 15.01], [-2.47, 0.0, 17.03], [-4.12, -5.83, 6.94], [0.0, 0.0, 8.96], [-4.12, -5.83, 10.98], [0.0, 0.0, 12.99], [-4.12, -5.83, 15.01], [0.0, 0.0, 17.03], [-3.71, -1.74, 31.46], [-1.23, -5.26, 31.46], [-1.23, -2.59, 30.52], [-3.7, -4.41, 30.53], [-4.94, -0.01, 29.63], [-2.47, -0.0, 29.63], [-1.24, -4.31, 28.88], [-3.71, -2.69, 28.88], [-3.71, -5.25, 27.94], [-1.24, -1.75, 27.94], [-1.24, -6.12, 27.12], [-3.71, -0.87, 27.12], [-4.94, -3.5, 26.24], [-2.47, -3.5, 26.24], [-1.23, -0.88, 25.36], [-3.71, -6.13, 25.36], [-3.71, -1.75, 24.5], [-1.23, -5.25, 24.5], [-1.24, -2.65, 23.68], [-3.71, -4.35, 23.68], [-0.0, -0.01, 22.83], [-2.47, -0.0, 22.82], [-1.24, -4.42, 21.9], [-3.71, -2.58, 21.9], [-3.71, -5.22, 21.16], [-1.24, -1.78, 21.16], [-1.26, -5.97, 19.9], [-3.69, -1.03, 19.9], [-0.0, -3.5, 19.2], [-2.47, -3.5, 19.27], [-1.17, -1.02, 18.7], [-3.78, -5.98, 18.7]], "relaxed_positions_A": [[-2.47, -3.5, 6.94], [-3.3, -4.66, 8.96], [-2.47, -3.5, 10.98], [-3.3, -4.66, 12.98], [-2.47, -3.5, 14.97], [-3.36, -4.55, 16.97], [-3.3, -1.17, 6.94], [-4.12, -2.33, 8.96], [-3.3, -1.17, 10.98], [-4.13, -2.33, 12.98], [-3.32, -1.2, 14.97], [-4.03, -2.24, 17.23], [0.0, -3.5, 6.94], [-0.82, -4.66, 8.96], [0.0, -3.5, 10.98], [-0.82, -4.66, 12.98], [-0.0, -3.5, 15.05], [-0.91, -4.76, 17.22], [-0.82, -1.17, 6.94], [-1.65, -2.33, 8.96], [-0.82, -1.17, 10.98], [-1.65, -2.34, 12.98], [-0.84, -1.18, 14.96], [-1.58, -2.45, 16.97], [-1.65, -5.83, 6.94], [-2.47, 0.0, 8.96], [-1.65, -5.83, 10.98], [-2.47, -0.0, 12.98], [-1.63, -5.8, 14.97], [-2.47, -0.0, 16.87], [-4.12, -5.83, 6.94], [0.0, 0.0, 8.96], [-4.12, -5.83, 10.98], [-0.0, -0.0, 12.97], [-4.1, -5.81, 14.96], [-0.0, -0.0, 16.87], [-3.71, -1.74, 31.66], [-1.24, -5.26, 31.66], [-1.24, -2.59, 30.72], [-3.71, -4.41, 30.73], [-4.95, -0.01, 29.83], [-2.47, -0.0, 29.83], [-1.24, -4.31, 29.07], [-3.71, -2.69, 29.08], [-3.71, -5.25, 28.14], [-1.24, -1.75, 28.14], [-1.24, -6.13, 27.32], [-3.71, -0.87, 27.32], [-4.95, -3.5, 26.44], [-2.47, -3.5, 26.44], [-1.24, -0.88, 25.56], [-3.71, -6.13, 25.56], [-3.71, -1.75, 24.7], [-1.24, -5.25, 24.7], [-1.26, -2.63, 23.78], [-3.69, -4.38, 23.78], [-0.0, -0.01, 22.97], [-2.47, -0.0, 22.96], [-1.24, -4.41, 22.05], [-3.7, -2.6, 22.05], [-3.71, -5.26, 21.18], [-1.23, -1.75, 21.18], [-1.24, -6.0, 20.09], [-3.7, -1.0, 20.09], [-0.0, -3.5, 19.27], [-2.47, -3.5, 19.3], [-1.27, -0.96, 18.63], [-3.67, -6.04, 18.63]], "largest_force_eV_per_A": 0.057}, "run_times": ["structure search with the learned potential PET-MAD and D3 (68 atoms): 162 s on 16 vCPUs (AMD EPYC).", "r²SCAN+rVV10 relaxation of a slab in our DFT code, 4 runs (32 to 68 atoms): 34 to 2,416 s each on 16 vCPUs (AMD EPYC, Intel Xeon).", "r²SCAN+rVV10 single point of a slab in our DFT code (68 atoms): 414 s on 60 vCPUs (Intel Xeon).", "r²SCAN+rVV10 single point of a slab in our DFT code, 3 runs (32 to 36 atoms): 51 to 98 s each on 16 vCPUs (AMD EPYC, Intel Xeon).", "r²SCAN+rVV10 relaxation of a slab in our DFT code, with no result: 4,436 s on 16 vCPUs (Intel Xeon)."]}